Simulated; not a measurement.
{"material": "amorphous HfO₂", "defect": "Nb in place of Hf", "method": "These results are calculated by density functional theory, in the hybrid HSE06 unless a key names another functional. The film is modelled by 6 periodic cells, with no surface, which were chosen from 12 for a low energy and a wide gap. First the learned potential PET-MAD-S 1.6 quenched them from the melt at about 70 K/ps, with springs to keep hot anions from pairing. r²SCAN then aged each by keeping whichever of over 100 local disturbances lowered it, and r²SCAN+rVV10 relaxed it to zero stress. Plain r²SCAN then relaxed its atoms once more. Each site is a random Hf atom of a cell. The film only relaxes about the defect, and isn't melted or annealed with it, so an impurity that was there during growth may be bonded otherwise. Our plane-wave PAW DFT code relaxed each charge at fixed volume and spin, first in r²SCAN (500 eV) from distorted starts and from the neighbouring charges' structures, and then in HSE06 (450 eV) from the best of those, at Γ. Spin–orbit coupling and zero-point motion are left out. Charged cells have Kumagai and Oba's correction, and vertical levels that of Gake et al., both in our own code, with the film's dielectric constants from perturbation theory in r²SCAN, at Γ in one to three of its cells.", "known_error": "In our tests, mostly on vacancies, H and main-group guests in oxides and nitrides, a site's thermodynamic level in HSE06 moved by 0.05 eV in VASP at the same structures (root mean square), by 0.2 in a cell four times as large, and by 0.2 with 60% more starts, which moved a mean of six sites by 0.1. Most hardly moved, and a few by 1 eV or more. Those starts moved HSE06's vertical levels by 0.4 eV, and formation energies in both HSE06 and r²SCAN by 0.2, apart from two sites in Si₃N₄. Where we compared them, HSE06's gaps of such cells lay from about 1.5 eV under measured ones (SiO₂ and AlN) to about 1 over (Nb₂O₅), so whether a level near an edge is in a real film's gap isn't settled.", "check_against_measurements": "In HSE06, eleven vertical levels in amorphous oxides were 0.9 eV from measured absorption, photoemission and detrapping energies (root mean square), which misses our bar of 0.6, though an absorption also has the attraction that these leave out. The error in a change was 1.2 eV, against 2.1 for predicting none. HSE06's thermodynamic levels in two silicate glasses failed against redox potentials in melts: under 80% of pairs were in order, and changes were worse than predicting none. A melt compensates each charge and these cells don't, and the errors follow the defect's charge, by about 1 eV for each unit.", "definitions": "A level is the Fermi level at which two relaxed charges are equal in energy, whatever barrier lies between them. A vertical level keeps the atoms of its first charge, and has no attraction between electron and hole. Each method's edges are its own highest filled and lowest empty levels of the same cell with nothing added. They can be tail states, and they and the film's own traps can lie on the miscoordinated atoms that a fast quench leaves. U is the level at which a charge gains an electron less that at which it loses one. It is given only at sites where every carrier is on or beside the defect, and the spin on the Nb changes in both steps with no bond between anions made or broken, so its mean needn't be the difference of the mean levels. A carrier counts as spread if under about half of it lies in a sphere of 15 atoms' volume. So small a cell can't hold a shallow, hydrogen-like state. A state with no unpaired electron is spin-restricted. Each method has its own state of each charge, which is the lowest that it found, except that one with a spread carrier has to be 0.7 eV lower to count, and one with a carrier trapped elsewhere 0.5 eV. Charges that weren't tried can be lower, as the film itself can trap further carriers. A bond is any contact within 0.45 Å of the covalent radii's sum that no third atom bridges at over 80°. Formation energies have the Fermi level at the method's own valence edge, and exchange atoms with bcc Nb and hcp Hf. They leave out what the glass itself gained, where undoing the defect shows a gain. If the Nb held all the change, its formal valence would be the charge plus 4. An atom's spin or share is that in its Voronoi cell.", "charges_tried": ["+1", "0", "−1"], "site": "4 of 6", "place_angstrom": [2.88, 9.16, 7.96], "bonds_of_the_Hf_that_was_there_in_r2scan": "O at 1.94, O at 1.97, O at 2.08, O at 2.18, O at 2.37, O at 2.40, O at 2.56 Å", "the_host_cells_atoms_by_number_of_bonds_in_r2scan": {"Hf": {"5": 1, "6": 12, "7": 23}, "O": {"2": 1, "3": 48, "4": 23}}, "structure_before_relaxing_made_from_the_r2scan_host": {"lattice_angstrom": [[10.731, 0.354, -0.204], [0.352, 11.184, -0.263], [-0.196, -0.263, 11.079]], "positions_angstrom": {"Hf1": [8.15, 4.39, 10.36], "Hf2": [6.52, 8.17, 0.96], "Hf3": [5.05, 9.75, 4.28], "Hf4": [5.68, 4.62, 1.51], "Hf5": [9.13, 2.59, 6.93], "Hf6": [9.93, 0.0, 9.22], "Hf7": [9.82, 0.9, 3.98], "Hf8": [9.76, 9.43, 1.29], "Hf9": [4.0, 7.22, 2.78], "Hf10": [4.37, 0.43, 7.4], "Hf11": [1.1, 4.89, 3.71], "Hf12": [6.21, 9.71, 9.57], "Hf13": [6.88, 1.65, 9.15], "Hf14": [8.8, 4.62, 2.67], "Hf15": [0.75, 5.02, 8.54], "Hf16": [2.84, 2.95, 1.49], "Hf17": [4.22, 3.53, 9.6], "Hf18": [8.93, 1.56, 1.19], "Hf19": [5.09, 0.73, 1.25], "Hf20": [7.72, 10.66, 6.11], "Hf21": [0.79, 6.07, 0.69], "Hf22": [3.02, 6.62, 5.92], "Hf23": [1.5, 8.84, 3.81], "Hf24": [3.48, 6.77, 10.52], "Hf25": [1.32, 0.41, 6.57], "Hf26": [8.81, 7.66, 9.38], "Hf27": [3.44, 3.35, 5.3], "Hf28": [8.58, 8.11, 4.08], "Hf29": [6.67, 1.88, 3.67], "Hf30": [6.2, 4.93, 4.94], "Hf31": [9.03, 5.56, 6.01], "Hf32": [1.25, 0.03, 1.23], "Hf33": [10.7, 8.42, 6.75], "Hf34": [1.67, 1.64, 9.66], "Hf35": [5.88, 6.75, 8.15], "O36": [5.63, 9.95, 0.49], "O37": [5.1, 6.67, 1.01], "O38": [7.47, 6.11, 9.5], "O39": [10.81, 1.42, 2.28], "O40": [2.19, 3.48, 8.79], "O41": [7.95, 0.95, 5.09], "O42": [9.07, 11.05, 2.36], "O43": [10.54, 1.93, 5.62], "O44": [8.76, 2.49, 3.21], "O45": [7.03, 6.04, 6.59], "O46": [2.13, 6.72, 3.82], "O47": [0.91, 9.97, 7.49], "O48": [4.83, 2.74, 2.04], "O49": [7.5, 5.55, 1.09], "O50": [7.88, 6.13, 4.14], "O51": [3.53, 10.28, 5.97], "O52": [2.49, 0.38, 8.3], "O53": [5.38, 7.78, 9.98], "O54": [5.5, 0.1, 5.78], "O55": [1.67, 4.58, 1.75], "O56": [1.22, 2.21, 0.44], "O57": [6.34, -0.13, 8.14], "O58": [2.55, 7.16, 1.2], "O59": [5.06, 2.26, 8.2], "O60": [8.18, 8.28, 2.1], "O61": [4.12, 7.58, 7.42], "O62": [6.98, 1.55, 1.65], "O63": [10.22, 4.3, 7.11], "O64": [2.44, 3.2, 3.6], "O65": [2.91, 1.73, 6.24], "O66": [9.73, 9.28, 8.5], "O67": [1.78, 5.71, 10.11], "O68": [10.23, 11.03, 0.0], "O69": [3.05, 0.75, 1.72], "O70": [9.72, 6.76, 7.74], "O71": [7.91, 3.78, 5.74], "O72": [10.1, 5.19, 10.02], "O73": [3.5, 1.85, 10.62], "O74": [8.49, 0.78, 7.7], "O75": [9.36, 9.54, 5.64], "O76": [4.84, 5.41, 3.28], "O77": [4.58, 10.01, 8.48], "O78": [1.73, 8.3, 5.84], "O79": [1.09, 10.66, 4.57], "O80": [3.34, 9.27, 3.18], "O81": [6.86, 3.97, 3.11], "O82": [3.91, 4.5, 0.41], "O83": [5.89, 0.49, 10.49], "O84": [5.64, 8.46, 2.71], "O85": [1.08, 9.51, 1.84], "O86": [5.39, 2.95, 4.89], "O87": [10.1, 4.61, 4.29], "O88": [6.19, 3.38, 10.49], "O89": [7.15, 8.39, 8.21], "O90": [10.33, 7.99, -0.09], "O91": [2.65, 8.36, 9.71], "O92": [4.42, 7.64, 4.81], "O93": [6.98, 9.12, 4.89], "O94": [10.78, 1.75, 8.21], "O95": [1.06, -0.29, 10.27], "O96": [4.49, 5.06, 6.08], "O97": [8.91, 12.51, 9.95], "O98": [8.02, 9.16, -0.31], "O99": [4.52, 5.47, 9.13], "O100": [-0.42, 8.39, 3.39], "O101": [1.52, 6.6, 7.56], "O102": [5.43, 0.21, 3.24], "O103": [2.0, 4.79, 5.6], "O104": [8.94, 3.34, 11.97], "O105": [10.29, 6.02, 2.15], "O106": [8.04, 3.32, 8.59], "O107": [10.03, 7.14, 5.25], "Nb108": [2.88, 9.16, 7.96]}}, "gap_in_hse06_ev": 5.55, "gap_in_r2scan_ev": 4.42, "levels": [{"charges": "+1/0", "above_valence_edge_in_hse06_ev": 3.67, "below_conduction_edge_in_hse06_ev": 1.88, "above_valence_edge_in_r2scan_ev": 3.0}, {"charges": "0/−1", "above_valence_edge_in_hse06_ev": 4.41, "below_conduction_edge_in_hse06_ev": 1.14, "above_valence_edge_in_r2scan_ev": 3.62}], "vertical_levels": [{"from_charge": "+1", "to_charge": "0", "above_valence_edge_in_hse06_ev": 5.02, "below_conduction_edge_in_hse06_ev": 0.53}, {"from_charge": "0", "to_charge": "+1", "above_valence_edge_in_hse06_ev": 2.31, "below_conduction_edge_in_hse06_ev": 3.24}, {"from_charge": "0", "to_charge": "−1", "above_valence_edge_in_hse06_ev": 5.23, "below_conduction_edge_in_hse06_ev": 0.32}, {"from_charge": "−1", "to_charge": "0", "above_valence_edge_in_hse06_ev": 3.27, "below_conduction_edge_in_hse06_ev": 2.28}], "u_by_charge_in_hse06_ev": {"0": 0.74}, "states_in_hse06": [{"charge": "+1", "unpaired_electrons": 0, "lowest_of_the_charges_tried_at_fermi_levels": "below 3.67 eV", "formation_energy_in_r2scan_ev": 0.16, "correction_included_in_hse06_ev": 0.0, "bonds_of_the_added_Nb": "O at 1.82, O at 1.90, O at 1.97, O at 2.07, O at 2.21, O at 2.36, O at 2.39 Å", "unpaired_electrons_tried_in_either_method": [0], "starts": {"HSE06": 1, "r²SCAN": 7}, "largest_force_ev_per_angstrom": 0.013, "relaxed_positions_of_atoms_that_moved_over_0.15_angstrom": {"Hf3": [5.17, 9.92, 4.19], "Hf22": [2.99, 6.44, 5.89], "Hf30": [5.93, 5.16, 4.83], "O47": [1.06, 9.86, 7.52], "O51": [3.7, 10.17, 5.99], "O54": [5.58, 0.24, 5.77], "O76": [4.63, 5.23, 3.07], "O80": [3.41, 9.11, 3.44], "O85": [1.15, 9.58, 1.96], "O91": [2.66, 8.32, 9.4], "O92": [4.68, 6.96, 4.78], "O96": [4.37, 4.85, 6.18], "O101": [1.47, 6.43, 7.47], "Nb108": [2.98, 9.12, 7.8]}}, {"charge": "0", "unpaired_electrons": 1, "carriers": "on or beside the defect", "lowest_of_the_charges_tried_at_fermi_levels": "above 3.67 eV and below 4.41 eV", "formation_energy_in_r2scan_ev": 3.16, "bonds_of_the_added_Nb": "O at 1.83, O at 2.00, O at 2.05, O at 2.25, O at 2.30, O at 2.34, O at 2.49 Å", "atoms_with_most_spin": [{"atom": "Nb108", "spin": 0.71}], "unpaired_electrons_tried_in_either_method": [1], "starts": {"HSE06": 1, "r²SCAN": 8}, "largest_force_ev_per_angstrom": 0.027, "relaxed_positions_of_atoms_that_moved_over_0.15_angstrom": {"Hf12": [6.02, 9.71, 9.54], "Hf34": [1.54, 1.75, 9.69], "O43": [10.5, 1.82, 5.74], "O51": [3.44, 10.2, 6.1], "O52": [2.44, 0.8, 8.22], "O61": [4.24, 7.55, 7.33], "O65": [2.98, 1.61, 6.0], "O73": [3.39, 1.97, 10.63], "O77": [4.33, 10.03, 8.53], "O83": [5.74, 0.49, 10.5], "O91": [2.68, 8.27, 9.57], "O94": [10.54, 1.9, 8.45], "Nb108": [2.8, 8.85, 7.84]}}, {"charge": "−1", "unpaired_electrons": 2, "carriers": "on or beside the defect", "lowest_of_the_charges_tried_at_fermi_levels": "above 4.41 eV", "formation_energy_in_r2scan_ev": 6.77, "correction_included_in_hse06_ev": 0.18, "bonds_of_the_added_Nb": "O at 1.96, O at 2.07, O at 2.07, O at 2.29, O at 2.36, O at 2.40, O at 2.45 Å", "atoms_with_most_spin": [{"atom": "Nb108", "spin": 1.32}], "other_minima": [{"uncorrected_energy_over_this_in_hse06_ev": 0.17, "unpaired_electrons": 2}], "unpaired_electrons_tried_in_either_method": [0, 2], "starts": {"HSE06": 2, "r²SCAN": 11}, "largest_force_ev_per_angstrom": 0.022, "relaxed_positions_of_atoms_that_moved_over_0.15_angstrom": {"Hf12": [6.03, 9.7, 9.51], "Hf25": [1.42, 0.25, 6.48], "O43": [10.53, 1.8, 5.74], "O47": [0.8, 10.13, 7.47], "O52": [2.44, 0.73, 8.2], "O61": [4.3, 7.45, 7.41], "O65": [2.99, 1.65, 6.03], "O77": [4.38, 10.01, 8.44], "O94": [10.55, 1.95, 8.51], "Nb108": [2.81, 8.85, 7.75]}}]}